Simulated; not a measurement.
{"formula": "RbIrPoO6", "space_group": "P312", "property": "magnetic ordering temperature, exchange couplings and magnons", "method": {"name": "r²SCAN fit to collinear orders' energies, with a classical Monte Carlo", "program": "The DFT code and UppASD 6.0.2", "known_error": "On insulators in our tests, it came within a quarter of the measured ordering temperature for 8 of 17, and was mostly too high."}, "notes": ["These values belong to the calculated collinear order, which may well not be the real one, and another order would have others.", "The couplings are from the energies of collinear orders, with the relaxed crystal held. 16 runs were made, in cells of up to 36 atoms. The k-meshes have 32 to 75 points.", "The Curie–Weiss temperature is much rougher than an ordering temperature, and can have the wrong sign where couplings compete.", "A coupling's neighbours are the number of such pairs that an atom of its first site has, on average.", "With the same couplings, quantum spins S would have mean-field and Curie–Weiss temperatures (S + 1)/S times as large as these classical ones.", "The values leave out spin–orbit coupling.", "The remaining notes are on the crystal's structure and ground state.", "Nearly all the compounds of Po from which the hull is built are copies of like elements' compounds, so a missing competing phase is likelier than usual.", "The ground state's two gaps alone don't show whether spin–orbit coupling has inverted the bands.", "Without spin–orbit coupling, the gap in r²SCAN of a compound of Pb, Bi or Po can be far wider than the real one, as it is in PbTe and Bi₂Te₃.", "With spin–orbit coupling a gap in r²SCAN is usually too narrow, unless the bands are inverted, so it needn't be nearer the real one than the gap without.", "The magnetic orders were compared without spin–orbit coupling, which is strong on Ir, and can change which is lowest.", "r²SCAN can choose the wrong magnetic order, or give one to a crystal that really has none."], "caution": "Some of these results are doubtful; see the notes after them.", "structure": {"cell": {"a": 5.43, "c": 6.289}, "sites": [["Rb", "1a", 0, 0, 0], ["Ir", "1d", "1/3", "2/3", 0.5], ["Po", "1f", "2/3", "1/3", 0.5], ["O", "6l", 0.0286, 0.3889, 0.6745]], "relaxed_in": "r²SCAN", "starting_structure": "a guess, made by putting other elements into another crystal's structure, with its cell estimated from like compounds, by learned potentials and a fit to DFT's volumes"}, "values": {"neel_temperature_K": 409, "mean_field_temperature_K": 827, "curie_weiss_temperature_K": 827, "model_keeps_the_order": true, "magnon_bandwidth_meV": 321, "mean_spins_with_what_they_induce_μB": {"Ir": 2.0}, "chief_couplings": [{"pair": "Ir–Ir", "distance_Å": 5.43, "neighbours": 6, "J_meV": 35.6}]}, "ground_state": {"method": "r²SCAN", "program": "dft", "energy_above_hull_meV_per_atom": 36, "magnetic_order": "antiferromagnetic", "kind_of_order_is_decided_in_this_method": false}, "notes_on_the_results": {"notes": ["They are fitted to E = −Σ J e·e over pairs of unit vectors, so a positive J favours parallel spins. There are 5 couplings, out to 9.4 Å, which take in those of longer bonds. Of the couplings, 4 are too small to tell from none, and taken as none. The fit misses the energies by 5.3 meV per spin, where those energies span 150 meV per spin. So large a misfit could hide weak couplings that matter, so the results are rough.", "All of one atom's couplings add up to: Ir +214 meV.", "In the model this order is stable against every small turn, so no spiral, canting or other order lies lower.", "In one direction its order has next to no stiffness, since its layers or chains are hardly coupled or since couplings cancel, and a lone layer or chain of such spins never quite orders. So the Monte Carlo's figure is only an estimate: the temperature at which the order spreads across the finite sample that was simulated, or across one of its layers. Whether and where the real crystal orders would depend on its anisotropy and on quantum fluctuations, which are left out.", "The magnons are from linear spin-wave theory without anisotropy, and a softer mode lies below the long waves, so no speed is given for them.", "The remaining notes are on the crystal's structure and ground state.", "The magnetic order is undecided, since the lowest states are too close to rank with confidence.", "By the formula's charges, its Ir has four 5d electrons, and in an octahedron spin–orbit coupling usually leaves such an ion with no moment (J = 0). So the real crystal may well have no moments on Ir, and no order of them. In our tests K₂OsBr₆ and Ba₂YIrO₆ kept their moments even with the coupling, though both are really non-magnetic (Warzanowski et al., doi:10.1103/PhysRevB.108.125120, 2023; and Hammerath et al., arXiv:1707.06027, 2017)."]}, "run_times": {"this_property": ["r²SCAN single point, 2 runs (18 atoms, 75 k-points, spin-polarised): 43 to 73 s each on 4 vCPUs (Intel Xeon).", "r²SCAN single point, 14 runs (spin-polarised): from 19 s (18 atoms, 72 k-points) to 2.1 min (36 atoms, 36 k-points) on 16 vCPUs (Intel Xeon), summing to 17 min.", "UppASD, classical Heisenberg Monte Carlo temperature scan with the model's ground state and spin waves (2 spins and 6 couplings per cell, supercells of some thousands of spins): 31 s on 16 vCPUs (AMD EPYC).", "Together these used 4.7 vCPU-hours."]}}